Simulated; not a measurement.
{"formula": "Ba2Au2SnAs", "space_group": "P-6m2", "property": "optical response and colour of a metal", "method": {"name": "r²SCAN", "program": "dft", "known_error": "In our tests on 21 metals, its reflectance near 633 nm missed the measured one by 4 percentage points in the median, but by 19 to 28 in copper, TiN and AuAl₂, and in an earlier test by 38 in VN."}, "notes": ["The spectrum is that of independent particles, without local fields or spin–orbit coupling. The free electrons' damping isn't calculated, but taken as 0.1 eV. The transitions between bands are smeared by 0.1 eV, and their lifetimes, which would smooth peaks and dips, are left out.", "A reflectance is a flat surface's at normal incidence, and the colour is that of its mirror reflection in daylight. They and ε are means over polarisations. The film is free-standing and has that mean ε, and the sunlight is AM1.5G. The sphere is far smaller than the wavelength, and a value for a range is a mean over photon energy.", "r²SCAN puts the filled d bands of Au too high, so any transitions from them begin too low, in a true metal by some tenths of an eV. These are the figures of the magnetic order that is given, and can change much with that order. The plasma energy and colour can be far off if the moments are false.", "The lowest plasmon is taken as the first energy at which ε₁ rises through zero with an ε₂ under 2, or under 5 if that zero is sharp. The strongest peak of energy loss can lie far higher. Over 8 eV ε₁ often grazes zero, so the plasmon can be many eV wide, and another zero could have counted. Its energy hasn't been tested against measurement."], "caution": "The crystal's structure or ground state is in some doubt; see the notes after the results.", "values": {"unscreened_plasma_energy_of_free_electrons_eV": 3.06, "least_unscreened_plasma_energy_over_polarisations_eV": 0.47, "polarisation_of_plasmon_and_onset": "across c", "lowest_plasmon_eV": 10.61, "interband_onset_eV": null, "reflectance_percent": {"450 nm": 37, "550 nm": 41, "633 nm": 46, "650 nm": 46}, "permittivity_at_633_nm": {"ε1": 1.2, "ε2": 12}, "interband_ε2": {"0.5 eV": 8.9, "0.75 eV": 5.3, "1 eV": 8.6, "1.25 eV": 17, "1.5 eV": 18, "2 eV": 11, "3 eV": 8.0, "5 eV": 6.4}, "colour_CIELAB": {"L*": 71, "a*": 2, "b*": 5, "C*": 6}, "sunlight_absorbed_by_an_opaque_piece_percent": 56, "daylight_through_a_10_nm_film_percent": 41, "width_of_hyperbolic_range_eV": 0.35, "absorption_of_a_small_sphere_in_water_um2_per_um3": {"400 to 700 nm": 20, "700 to 1350 nm": 5.2}, "mean_interband_ε2_from_800_to_2500_nm": 12}, "structure": {"cell": {"a": 4.651, "c": 9.561}, "sites": [["Ba", "2g", 0, 0, 0.2355], ["Au", "1c", "1/3", "2/3", 0], ["Au", "1f", "2/3", "1/3", 0.5], ["Sn", "1d", "1/3", "2/3", 0.5], ["As", "1e", "2/3", "1/3", 0]], "relaxed_in": "r²SCAN", "starting_structure": "a calculated one from the Open Quantum Materials Database"}, "ground_state": {"method": "r²SCAN", "program": "dft", "energy_above_hull_meV_per_atom": 23, "magnetic_order": "ferromagnetic", "kind_of_order_is_decided_in_this_method": false}, "notes_on_the_results": {"notes": ["The free electrons' plasma energy is 3.06 eV (3.7 across c and 0.5 along c). The plasmon is given for light polarised across c, where the crystal conducts best. That polarisation's ε₁ first rises through zero at 0.81 eV, but with an ε₂ of 11 that is too damped to count as a plasmon. The lowest zero that is sharp, or has little loss, is the plasmon at 10.61 eV.", "Up to 8 eV, the mean ε₂ of the transitions between bands has local peaks of 21 at 1.4 eV and 7.9 at 4.5 eV. For light polarised across c, the ε₂ of the transitions between bands is already over 1 at 0.3 eV, the lowest energy that is looked at, so no onset is given. A clear window, in which it stays under 1 just above the plasmon, is looked for only where the plasmon lies under 5 eV.", "At 633 nm, by axis, ε is −3.1 + 14i across c and 9.9 + 6.2i along c. Depending on the polarisation, it reflects 53% across c and 32% along c, a contrast of 21 points.", "Between 0.5 and 5 eV, a small sphere of it in water absorbs with its most prominent peak at 3.16 eV, where its cross-section for each volume is 33 μm² per μm³ and ε is 0.38 + 7.3i for the polarisation that absorbs most. By 5 eV that cross-section has risen further, to 65. The sphere's plasmon needs ε₁ near −3.5 and a small ε₂.", "From 0.3 eV, the lowest energy that is looked at, to 0.65 eV the crystal is hyperbolic: ε₁ is negative for one polarisation and positive for another, and in both larger in size than ε₂. The loss matters least at 0.30 eV, where ε is −114 + 63i across c and 8.9 + 0.78i along c. Its upper end is set by the negative ε₁, and just beyond it ε is −15 + 15i across c.", "The remaining notes are on the crystal's structure and ground state.", "The magnetic order is undecided, since no order with opposed spins was tried. DFT often gives a metal weak moments that the real one lacks, so this one's may not be real."]}, "run_times": {"this_property": ["r²SCAN single point with independent-particle optics (6 atoms, 726 k-points, 103 bands, k·p interpolation between the k-points, spin-polarised): 2.6 min on 4 vCPUs (AMD EPYC)."]}}